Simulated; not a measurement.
{"formula": "CsMnIO6", "space_group": "P312", "property": "refractive index and optical absorption", "method": {"name": "r²SCAN by independent particles, moved to HSE06's gap, without excitons, local fields, phonons or spin–orbit coupling", "program": "dft", "known_error": "We have no test on magnets, and in our tests on 54 other crystals with direct gaps over 1.2 eV, it missed the refractive index measured below the gap by 3% on average."}, "notes": ["In a magnet one shift for all transitions is crude, and those within an ion's own shell, which colour many such crystals, are missing. If p, d or f levels of I form a band edge, spin–orbit coupling mixes them, which can brighten a weak or forbidden transition, though not one that parity forbids, and can shrink the spread between polarisations.", "The onsets share the error of HSE06's gap. In our tests on 44 magnetic insulators of 3d metals, HSE06 missed the measured gap, mostly an edge of absorption, by 0.7 eV on average, and was usually too wide.", "The remaining notes are on the crystal's structure and ground state.", "r²SCAN can choose the wrong magnetic order, or give one to a crystal that really has none."], "caution": "Some of these results are doubtful; see the notes after them.", "values": {"refractive_index_at_long_wavelengths": 1.87, "electronic_permittivity": 3.51, "refractive_index_at_589_nm": 1.92, "refractive_index_at_589_nm_by_polarisation": {"across c": 1.98, "along c": 1.81}, "birefringence_at_long_wavelengths": 0.139, "birefringence_at_589_nm": 0.162, "abbe_number": 24, "onset_of_direct_absorption_at_1_per_μm_eV": 4.19, "onset_above_band_gap_eV": 0.11, "onset_of_direct_absorption_at_10_per_μm_eV": 4.68, "direct_absorption_at_589_nm_per_μm": 0, "efficiency_of_an_ideal_solar_cell_0.5_μm_thick_by_direct_absorption_percent": 0.0}, "structure": {"cell": {"a": 5.039, "c": 6.857}, "sites": [["Cs", "1a", 0, 0, 0], ["Mn", "1d", "1/3", "2/3", 0.5], ["I", "1f", "2/3", "1/3", 0.5], ["O", "6l", 0.3821, 0.0019, 0.6549]], "relaxed_in": "r²SCAN", "starting_structure": "a calculated one, made by putting other elements into a structure from the Materials Project or the Crystallography Open Database and relaxing it with the learned potential PET-OMat"}, "ground_state": {"method": "r²SCAN", "program": "dft", "energy_above_hull_meV_per_atom": 0, "magnetic_order": "antiferromagnetic"}, "notes_on_the_results": {"notes": ["Every transition is moved up by 1.62 eV, which makes the least direct gap 4.13 eV, as in HSE06. The band gap in HSE06 is 4.08 eV, and without phonons nothing is absorbed between the two.", "The transition across r²SCAN's least direct gap is weak: its Kane energy 2|p|²/m is 0.02 eV, as a mean over polarisations (0.02 across c and 0.00 along c). The first transition at that point whose mean Kane energy is 1 eV or more lies 2.92 eV higher.", "Some polarisation reaches 1 per μm at 4.15 eV, and at 4.44 eV all of them do, a spread of 0.29 eV. By axis, it is first reached at 4.17 eV across c and 4.41 eV along c. In between, the strongest absorption falls back to 0.44 per μm, at 4.35 eV.", "Up to 11 eV, the mean ε₂, smoothed by 0.1 eV, has peaks of 3.7 at 5.6 eV and 3.4 at 7.1 eV.", "The order of its spins splits polarisations that the given structure makes alike, so the spread of the onsets is unsure, and the birefringence may owe something to that order.", "The remaining notes are on the crystal's structure and ground state.", "Without a U, the gap in r²SCAN of a compound with moments on an open d shell can be several times too narrow."]}, "run_times": {"this_property": ["HSE06 single point with band energies (18 atoms, 24 k-points, bands at 6 k-points, spin-polarised): 69 s on 16 vCPUs (Intel Xeon).", "r²SCAN single point with independent-particle optics (18 atoms, 162 k-points, 149 bands, k·p interpolation between the k-points, spin-polarised): 2.5 min on 16 vCPUs (Intel Xeon).", "r²SCAN single point with independent-particle optics (18 atoms, 162 k-points, 1 k-point for the optics, 41 empty bands, spin-polarised): 25 s on 16 vCPUs (AMD EPYC).", "Together these used 65 vCPU-minutes."]}}